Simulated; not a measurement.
{"formula": "In4AsP3", "space_group": "Amm2", "property": "infrared spectrum", "method": {"name": "r²SCAN+rVV10, from the harmonic vibrations at Γ and the Born charges, with the response to a field in r²SCAN", "program": "dft", "known_error": "In our tests of r²SCAN on 200 measured infrared and Raman lines of 41 crystals, half of the frequencies were within 1.6% and nine in ten within 7%, soft ones worst, but no intensity was compared with a measurement."}, "notes": ["By symmetry, the optical modes are 2A2, seen in Raman spectra alone; and 7A1 + 5B1 + 7B2, seen in both Raman and infrared spectra.", "The lines are at their harmonic, transverse frequencies. Stability away from Γ wasn't calculated. Only some are described one by one, mostly the strongest. Intensities are areas, averaged over directions and for a mole of the formula as it's written. A relative one has the largest as 100. Brackets give the direction of the field that is absorbed. Only the main shares of the kinetic energy are given. A line with no motion named may still stretch bonds."], "caution": "Some of these results are doubtful; see the notes after them.", "values": {"infrared_active_lines": 19, "strongest_line_cm-1": 297, "its_intensity_km_per_mol": 703, "total_intensity_km_per_mol": 2865, "highest_polar_longitudinal_frequency_cm-1": 335, "lines": [{"frequency_cm-1": 47, "symmetry": "B1 (∥ a)", "relative_intensity": 0, "raman_active": true, "kinetic_energy": "In 71%, As 23%"}, {"frequency_cm-1": 221, "symmetry": "A1 (∥ c)", "relative_intensity": 21, "raman_active": true, "kinetic_energy": "As 74%, In 26%", "motion": "stretches In–As"}, {"frequency_cm-1": 222, "symmetry": "B2 (∥ b)", "relative_intensity": 23, "raman_active": true, "kinetic_energy": "As 71%, In 29%", "motion": "stretches In–As"}, {"frequency_cm-1": 225, "symmetry": "B1 (∥ a)", "relative_intensity": 21, "raman_active": true, "kinetic_energy": "As 64%, In 36%", "motion": "stretches In–As"}, {"frequency_cm-1": 297, "symmetry": "B1 (∥ a)", "relative_intensity": 100, "raman_active": true, "kinetic_energy": "P 80%, In 20%", "motion": "stretches In–P"}, {"frequency_cm-1": 298, "symmetry": "A1 (∥ c)", "relative_intensity": 99, "raman_active": true, "kinetic_energy": "P 80%, In 19%", "motion": "stretches In–P"}, {"frequency_cm-1": 299, "symmetry": "B2 (∥ b)", "relative_intensity": 88, "raman_active": true, "kinetic_energy": "P 81%, In 19%", "motion": "stretches In–P"}, {"frequency_cm-1": 310, "symmetry": "B1 (∥ a)", "relative_intensity": 15, "raman_active": true, "kinetic_energy": "P 86%", "motion": "stretches In–P"}, {"frequency_cm-1": 312, "symmetry": "B2 (∥ b)", "relative_intensity": 19, "raman_active": true, "kinetic_energy": "P 84%, In 15%", "motion": "stretches In–P"}, {"frequency_cm-1": 326, "symmetry": "A1 (∥ c)", "relative_intensity": 2, "raman_active": true, "kinetic_energy": "P 98%", "motion": "stretches In–P"}], "all_absorbing_lines_cm-1": [47, 50, 51, 63, 65, 162, 163, 177, 221, 222, 225, 297, 298, 299, 310, 312, 314, 319, 326], "their_relative_intensities": [0, 0, 0, 0, 0, 0, 0, 0, 21, 23, 21, 100, 99, 88, 15, 19, 13, 7, 2]}, "structure": {"cell": {"a": 4.196, "b": 8.392, "c": 11.87}, "sites": [["In", "2a", 0, 0, 0], ["In", "2a", 0, 0, 0.4954], ["In", "4e", 0.5, 0.2456, 0.2437], ["As", "2b", 0.5, 0, 0.8704], ["P", "2b", 0.5, 0, 0.371], ["P", "4d", 0, 0.2493, 0.6208]], "relaxed_in": "r²SCAN+rVV10", "starting_structure": "a calculated one from the Materials Project"}, "ground_state": {"method": "r²SCAN+rVV10", "program": "dft", "energy_above_hull_meV_per_atom": 4, "magnetic_order": "none"}, "notes_on_the_results": {"notes": ["The second strongest line, at 298 cm⁻¹, is 99% as strong as the strongest, so a small error could make them change places.", "The Born charges, as means over directions and each element's atoms, are 2.57 for In, −2.36 for As and −2.64 for P.", "The remaining notes are on the crystal's structure and ground state.", "At its size, the gap in r²SCAN+rVV10 is typically 20 to 40% too narrow, by our tests, and can be under half the real one."]}, "run_times": {"this_property": ["r²SCAN+rVV10 finite-difference Γ-point phonons with their ground state (8 atoms, 225 k-points): 3.6 min on 16 vCPUs (AMD EPYC).", "r²SCAN DFPT permittivity and Born charges with their ground state (8 atoms, 225 k-points, 768-point k-mesh for the field's response in a reduced basis): 1.8 min on 16 vCPUs (AMD EPYC).", "Together these used 86 vCPU-minutes."]}}